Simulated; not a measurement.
{"formula": "BaYMgNbO6", "space_group": "P1", "property": "effective masses", "method": {"name": "r²SCAN without spin–orbit coupling or phonons, as the bare bands' conductivity masses, averaged over each edge's carriers at 300 K", "program": "The DFT code and BoltzTraP2 26.3.1", "known_error": "We have no test on bands as narrow as its holes', whose masses depend strongly on the functional, and whose real carriers often hop as small polarons, while in our tests the electrons' masses of 12 semiconductors were 8% off HSE06's."}, "notes": ["A carrier's mass is the harmonic mean over directions.", "The distance to the next band is the least at one k-point, among the states within 0.1 eV of the edge.", "Coordinates of k are in the reciprocal axes of the conventional cell.", "The remaining notes are on the crystal's structure and ground state.", "In a wide-gap oxide of Ti, V, Nb, Ta, Mo or W, the gap in r²SCAN is typically 0 to 15% below the measured edge of absorption, by our tests."], "structure": {"cell": {"a": 5.632, "b": 5.629, "c": 5.639, "alpha": 90.72, "beta": 118.94, "gamma": 119.8}, "sites": [["Ba", "1a", 0, 0, 0], ["Y", "1a", 0.003, 0.5294, 0.4745], ["Mg", "1a", 0.5039, 0.2551, 0.7528], ["Nb", "1a", 0.5042, 0.7502, 0.2547], ["O", "1a", 0.0132, 0.5259, 0.0676], ["O", "1a", 0.4436, 0.901, 0.9331], ["O", "1a", 0.4495, 0.5404, 0.5339], ["O", "1a", 0.5078, 0.4574, 0.0699], ["O", "1a", 0.6213, 0.1138, 0.4898], ["O", "1a", 0.9969, 0.9389, 0.4874]], "relaxed_in": "r²SCAN", "starting_structure": "a calculated one from the Alexandria database"}, "values": {"electron_mass_mₑ": 2.7, "electron_masses_by_direction_mₑ": {"at 2° from [101]": 1.2, "at 10° from [10−1]": 6.2, "at 10° from the normal to the ac plane": 12}, "electron_density_of_states_mass_mₑ": 4.7, "effective_density_of_conduction_states_at_300_K_per_cm3": 2.5e+20, "conduction_bottom_at": "zone-boundary point k = (0.5, 0, −0.5)", "distance_to_the_next_conduction_band_eV": 0.25, "hole_mass_mₑ": 3.6, "hole_masses_by_direction_mₑ": {"at 26° from the normal to the ab plane": 1.9, "at 10° from [1−1−1]": 5.7, "at 21° from [01−1]": 7.2}, "hole_density_of_states_mass_mₑ": 4.5, "effective_density_of_valence_states_at_300_K_per_cm3": 2.4e+20, "valence_top_at": "Γ", "distance_to_the_next_valence_band_eV": 0.1}, "ground_state": {"method": "r²SCAN", "program": "dft", "energy_above_hull_meV_per_atom": 87, "magnetic_order": "none"}, "run_times": {"this_property": ["r²SCAN single point with band energies, 5 runs (10 atoms, 4×4×4 k-mesh): from 8 s (bands at 305 k-points) to 20 s (bands at 320 k-points) on 16 vCPUs (AMD EPYC), summing to 66 s.", "BoltzTraP2, band interpolation and Boltzmann transport (10 atoms, 6 bands, 773 irreducible k-points): 26 s on 4 vCPUs (AMD EPYC).", "Together these used 19 vCPU-minutes."]}}